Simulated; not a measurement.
{"formula": "Na2TeO4", "space_group": "Pbcn", "property": "spin–orbit splittings at the band edges", "method": {"name": "r²SCAN with spin–orbit coupling", "program": "dft", "known_error": "In our tests on 11 semiconductors with no atom heavier than tellurium, r²SCAN's split-off energies were typically 5% under the measured ones (in Carrier and Wei, arXiv:cond-mat/0403409), while its gaps are usually too narrow, and its spin splittings have had only one test against measurement (Sakano et al., arXiv:1205.3005)."}, "notes": ["The bands, and so the gap, were made self-consistent with spin–orbit coupling, with no atom moved.", "The crystal has an inversion, which with time reversal keeps every level twofold, so no band's spins are split.", "The remaining notes are on the crystal's structure and ground state.", "The gap in r²SCAN is typically 20 to 30% too narrow, by our tests."], "values": {"r²SCAN_gap_without_the_coupling_eV": 2.78, "r²SCAN_gap_with_the_coupling_eV": 2.79, "valence_top_at": "Γ", "conduction_bottom_at": "Γ", "valence_spin_splitting_meV": 0, "valence_spin_splitting_coefficient_α_eV_Å": 0, "conduction_spin_splitting_meV": 0, "conduction_spin_splitting_coefficient_α_eV_Å": 0}, "structure": {"cell": {"a": 5.736, "b": 12.151, "c": 5.214}, "sites": [["Na", "4c", 0, 0.1415, 0.25], ["Na", "4c", 0, 0.7247, 0.25], ["Te", "4c", 0, 0.4282, 0.25], ["O", "8d", 0.1791, 0.4494, 0.5716], ["O", "8d", 0.2024, 0.3256, 0.1119]], "relaxed_in": "r²SCAN", "starting_structure": "a measured one from the Crystallography Open Database"}, "ground_state": {"method": "r²SCAN", "program": "dft", "energy_above_hull_meV_per_atom": 0, "magnetic_order": "none"}, "notes_on_the_results": {"notes": ["Without the coupling, neither edge is a threefold level that lies clear of the other bands, so no split-off energy is given."]}, "run_times": {"this_property": ["r²SCAN+SOC single point with band energies (28 atoms, 24 k-points, with a search for the band edges over many further k-points): 33 s on 16 vCPUs (AMD EPYC)."]}}